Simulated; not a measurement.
{"formula": "PdIr2F9", "space_group": "P321", "property": "orbital make-up of the electronic states", "method": {"name": "r²SCAN, with Löwdin's projections of the states", "program": "our DFT code", "known_error": "In our tests on 61 crystals, our DFT code and VASP agreed within 0.05 eV on a centre and 1 point on a share nine times in ten, but another choice of orbitals often changes a share by 10 to 60% of itself, and typically moves a centre by 0.1 eV, or by 0.3 for an early metal's d and 0.7 for a metal's p."}, "notes": ["Our DFT code projects the states on free atoms' orbitals, made orthogonal by Löwdin's method, and our own script averages over energy, so counts and shares are approximate.", "A shell's centre is the mean energy of the middle 80% of its filled states, over all its element's atoms, and its marks are the means around their 10% and 90% points. Its count includes its share of the bonds, so a formally empty shell has one too.", "What a shell has below the lowest energy that is counted, as in the 2s bands of N, O and F, is left out, so its count can be short.", "Energies are from the Fermi level, and states are counted down to −12 eV. A shell may have gaps between its marks, so its centre is a mean and needn't be a level. Weight in a distant band can pull a mark far out, and the centre too.", "Densities of states are of both spins, and are converged to about 5%, except beside narrow peaks and in dips. Those at the Fermi level are averaged over about 0.1 eV, so beside a steep edge they take in its tail.", "The rest of the states lies in shells that aren't named, such as most elements' outer s, or in no orbital, as between the atoms. Most metals' empty p shells aren't projected on, so their neighbours' counts and shares take in part of that weight.", "These states are calculated without spin–orbit coupling, which would split Ir 5d.", "The remaining notes are on the crystal's structure and ground state.", "Without a U, r²SCAN can turn an insulating oxide or halide with moments into a metal.", "The magnetic orders were compared without spin–orbit coupling, which is strong on Ir, and can change which is lowest.", "r²SCAN can give a metal moments that are too large, or that the real one lacks, and can choose the wrong order."], "caution": "The crystal's structure or ground state is in some doubt; see the notes after the results.", "values": {"filled_shells": {"Pd 4d": {"electrons_per_atom": 8.3, "centre_eV": -2.14, "lower_mark_eV": -5.8, "upper_mark_eV": -1.0}, "Ir 5d": {"electrons_per_atom": 6.7, "centre_eV": -2.8, "lower_mark_eV": -7.6, "upper_mark_eV": -0.3}, "F 2p": {"electrons_per_atom": 5.5, "centre_eV": -5.28, "lower_mark_eV": -7.6, "upper_mark_eV": -2.8}}, "states_at_the_fermi_level_per_eV_per_atom": 0.36, "mean_states_per_eV_per_atom_in_ranges_from_the_fermi_level": {"−1.5 to 0 eV": 0.72, "−0.3 to 0 eV": 0.39, "0 to 0.3 eV": 0.28, "0 to 1.5 eV": 0.17}, "shares_at_the_fermi_level_percent": {"Ir 5d": 67, "F 2p": 26, "Pd 4d": 6, "the rest": 1}, "states_at_the_fermi_level_per_eV_per_atom_of_its_element": {"Pd 4d": 0.24, "Ir 5d": 1.44, "F 2p": 0.13}}, "structure": {"cell": {"a": 5.054, "c": 7.383}, "sites": [["Pd", "1a", 0, 0, 0], ["Ir", "2d", "1/3", "2/3", 0.3462], ["F", "3f", 0.6547, 0, 0.5], ["F", "6g", 0.0353, 0.3502, 0.1912]], "relaxed_in": "r²SCAN", "starting_structure": "a calculated one, made by putting other elements into a structure from the Materials Project or the Crystallography Open Database and relaxing it with the learned potential PET-OMat"}, "ground_state": {"method": "r²SCAN", "program": "our DFT code", "energy_above_hull_meV_per_atom": 45, "magnetic_order": "ferromagnetic"}, "notes_on_the_results": {"notes": ["Within 1.5 eV of the Fermi level the density of states, per eV and atom and averaged over about 0.1 eV, is highest (1.42) at −0.60 eV. It stays above half of that from −0.83 to −0.28 eV. Within 1.5 eV of the Fermi level it is lowest (0.000) at the upper end of that range.", "The remaining notes are on the crystal's structure and ground state.", "The Pd ions lie on a symmetry axis and, by a rough count from the net moment, may have their d level partly filled. Uniform strains that split it led to no clearly lower state, but no run started from a Jahn–Teller distortion that alternates from ion to ion. So r²SCAN could have missed a gap that needs such a distortion, or an order of the orbitals or charges.", "The ground state's Fermi level lies about 0.3 eV below a gap of about 0.6 eV, with 1 hole between them for every 12 atoms."]}, "run_times": {"this_property": ["Our DFT code, r²SCAN single point with density of states (12 atoms, 320 k-points, 2,025-point k-mesh for the density of states, spin-polarised): 62 s on 16 vCPUs (AMD EPYC)."]}}